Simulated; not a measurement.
{"formula": "La3Au8Ga3", "space_group": "C2/m", "property": "orbital make-up of the electronic states", "method": {"name": "r²SCAN, with Löwdin's projections of the states", "program": "our DFT code", "known_error": "In our tests on 61 crystals, our DFT code and VASP agreed within 0.05 eV on a centre and 1 point on a share nine times in ten, but another choice of orbitals often changes a share by 10 to 60% of itself, and typically moves a centre by 0.1 eV, or by 0.3 for an early metal's d and 0.7 for a metal's p."}, "notes": ["Our DFT code projects the states on free atoms' orbitals, made orthogonal by Löwdin's method, and our own script averages over energy, so counts and shares are approximate.", "A shell's centre is the mean energy of the middle 80% of its filled states, over all its element's atoms, and its marks are the means around their 10% and 90% points. Its count includes its share of the bonds, so a formally empty shell has one too.", "Energies are from the Fermi level, and states are counted down to −12 eV, or −17 for La 5d, Ga 4s and Ga 4p. A shell may have gaps between its marks, so its centre is a mean and needn't be a level. Weight in a distant band can pull a mark far out, and the centre too.", "Densities of states are of both spins, and are converged to about 5%, except beside narrow peaks and in dips. Those at the Fermi level are averaged over about 0.1 eV, so beside a steep edge they take in its tail.", "The rest of the states lies in shells that aren't named, such as most elements' outer s, or in no orbital, as between the atoms. Most metals' empty p shells aren't projected on, so their neighbours' counts and shares take in part of that weight.", "The d shell of La is wide enough to take in part of the neighbours' states, so its weight in the filled states and at the Fermi level can be too high.", "The f shell of La is empty in the free atom, so its count is mixed in from other states, and its weight in the filled states and at the Fermi level depends much on the projection.", "These states are calculated without spin–orbit coupling, which would split Au 5d."], "values": {"filled_shells": {"La 5d": {"electrons_per_atom": 2.2, "centre_eV": -2.97, "lower_mark_eV": -6.7, "upper_mark_eV": -0.3}, "La 4f": {"electrons_per_atom": 0.2, "centre_eV": -2.4, "lower_mark_eV": -5.6, "upper_mark_eV": -0.2}, "Au 5d": {"electrons_per_atom": 9.6, "centre_eV": -4.85, "lower_mark_eV": -6.1, "upper_mark_eV": -3.4}, "Ga 4s": {"electrons_per_atom": 1.3, "centre_eV": -6.67, "lower_mark_eV": -8.9, "upper_mark_eV": -1.5}, "Ga 4p": {"electrons_per_atom": 2.4, "centre_eV": -3.2, "lower_mark_eV": -6.5, "upper_mark_eV": -0.3}}, "states_at_the_fermi_level_per_eV_per_atom": 0.46, "mean_states_per_eV_per_atom_in_ranges_from_the_fermi_level": {"−1.5 to 0 eV": 0.4, "−0.3 to 0 eV": 0.52, "0 to 0.3 eV": 0.45, "0 to 1.5 eV": 0.48}, "shares_at_the_fermi_level_percent": {"La 5d": 35, "Ga 4p": 27, "Au 5d": 11, "La 4f": 5, "Ga 4s": 3, "the rest": 19}, "states_at_the_fermi_level_per_eV_per_atom_of_its_element": {"La 5d": 0.76, "La 4f": 0.098, "Au 5d": 0.092, "Ga 4s": 0.059, "Ga 4p": 0.59}}, "structure": {"cell": {"a": 16.555, "b": 4.644, "c": 9.136, "beta": 122.53}, "sites": [["La", "2a", 0, 0, 0], ["La", "4i", 0.2955, 0, 0.2774], ["Au", "4i", 0.1254, 0, 0.8372], ["Au", "4i", 0.1409, 0, 0.4263], ["Au", "4i", 0.3521, 0, 0.9698], ["Au", "4i", 0.4916, 0, 0.6692], ["Ga", "2c", 0, 0, 0.5], ["Ga", "4i", 0.3318, 0, 0.6738]], "relaxed_in": "r²SCAN", "starting_structure": "a calculated one from the Alexandria database"}, "ground_state": {"method": "r²SCAN", "program": "our DFT code", "energy_above_hull_meV_per_atom": 23, "magnetic_order": "none"}, "notes_on_the_results": {"notes": ["Within 1.5 eV of the Fermi level the density of states, per eV and atom and averaged over about 0.1 eV, is highest (0.61) at +1.10 eV. Within 1.5 eV of the Fermi level it is lowest (0.21) at −1.35 eV."]}, "run_times": {"this_property": ["Our DFT code, r²SCAN single point with density of states (14 atoms, 9×9×9 k-mesh, 16×16×16 k-mesh for the density of states): 4.6 min on 16 vCPUs (AMD EPYC)."]}}